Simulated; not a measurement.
{"formula": "CsNpTe2", "space_group": "R-3m", "property": "magnetic ground state among collinear orders", "method": {"name": "r²SCAN+rVV10", "program": "dft", "known_error": "On compounds of Ce, Yb and the actinides in our tests, it told rightly whether a magnet has a net moment or is an antiferromagnet in 29 of 41, and gave moments to 30 of 43 that have no magnetic order."}, "notes": ["The moments are spins alone, and a site's is that within a sphere whose radius is about 0.4 of its atom's shortest bond.", "The values with spin–orbit coupling rest on a further run, with no atom moved and the spins started along c. All the others leave it out. A small change in an actinide's spin doesn't show that the coupling matters little.", "A partly filled 5f shell has several states in r²SCAN, and a calculation can end in one that is up to 0.1 eV per atom above the lowest, with another gap and another ranking of the magnetic orders.", "The moments on neptunium are the spins alone, without the orbital moment, which opposes the spin and is usually as large or larger. The real moments on neptunium, and their order, may be quite different, or they may vanish.", "The ground state's two gaps alone don't show whether spin–orbit coupling has inverted the bands.", "With moments on an open 5f shell, the gap in r²SCAN+rVV10 was typically one to two thirds of HSE06's in our tests, both without spin–orbit coupling, which may narrow them.", "With spin–orbit coupling a gap in r²SCAN+rVV10 is usually too narrow, unless the bands are inverted, so it needn't be nearer the real one than the gap without."], "caution": "Some of these results are doubtful; see the notes after them.", "values": {"magnetic_order": "ferromagnetic", "kind_of_order_is_decided_in_this_method": false, "net_moment_μB_per_formula_unit": 4.0, "magnetisation_T": 0.28, "site_moments_μB": {"Np": 3.86, "Te": -0.05}, "with_spin_orbit": {"sizes_of_spin_moments_μB": {"Np": 3.73}, "net_spin_moment_μB_per_formula_unit": 3.88}, "without_it_on_the_same_k_points": {"sizes_of_spin_moments_μB": {"Np": 3.86}, "net_spin_moment_μB_per_formula_unit": 4.0}, "list_of_orders_from_another_structure_or_filling": [{"order": "parallel spins", "energy_meV_per_magnetic_atom": 0}, {"order": "spins opposed in none of the Np–Np pairs at 4.63 Å and all at 9.25 Å", "energy_meV_per_magnetic_atom": 1.0}, {"order": "spins opposed in 2/3 of the Np–Np pairs at 4.63 Å and half at 9.25 Å", "energy_meV_per_magnetic_atom": 5.1}, {"order": "spins opposed in 2/3 of the Np–Np pairs at 4.63 Å and all at 9.25 Å", "energy_meV_per_magnetic_atom": 223}]}, "structure": {"cell": {"a": 4.625, "c": 26.596}, "sites": [["Cs", "3a", 0, 0, 0], ["Np", "3b", 0, 0, 0.5], ["Te", "6c", 0, 0, 0.2318]], "relaxed_in": "r²SCAN+rVV10", "starting_structure": "a calculated one from the Alexandria database"}, "ground_state": {"method": "r²SCAN+rVV10", "program": "dft", "energy_above_hull_meV_per_atom": 0}, "notes_on_the_results": {"notes": ["By their coarse meshes of k-points, the list's energies can be several meV off.", "The runs in the list of orders had another structure, spin state or filling of the orbitals than the ground state, so their energies don't measure the coupling of its spins.", "This is the lowest state found from 13 collinear starts. The list's distances and energies, per Np, are from rougher runs with fewer k-points, on one structure close to the final one. With the two compared states relaxed and with the full k-points, the best other state lies 211 meV per Np higher. The list leaves out further states, from +225 up.", "Parallel spins gain 449 meV per Np on leaving the crystal's symmetry, under which the electrons share a degenerate level's orbitals equally. That comes from filling some of those orbitals rather than others, together with the distortion, and mostly from the filling if the atoms hardly move.", "Spin–orbit coupling, which the search of orders leaves out, splits an f shell's levels by itself, so the real crystal may gain nothing by distorting.", "A distortion to a lower symmetry strains the crystal by up to 0.3%, which is averaged out in the structure that is given.", "Its orders lie further apart than couplings of spins could put them, mostly by their fillings of the 5f orbitals, so the order is in doubt."]}}